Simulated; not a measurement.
{"subject": "Diffusion of one Mg adatom on bare ZrN(100)", "series": ["Adatoms on bare ZrN(100), in which the adatom changes", "Mg adatoms on bare faces of compounds and semiconductors, in which the substrate changes"], "substrate": "The cell has Zr₃₆N₃₆ and one adatom, in 9.71 × 9.71 Å at 90°, and is 22.4 Å high. The slab was cut from the bulk crystal, with 4 atomic layers. The lowest 2 are held at the bulk's places. Its lattice constants are r²SCAN+rVV10's. The clean slab was relaxed in each semilocal method, also from one random shake, which found nothing lower by over 0.02 eV.", "method": {"r²SCAN+rVV10": "Plane-wave PAW in the DFT code, with a cutoff of 510 eV (the middle of a smooth one), 3 × 3 k-points centred on Γ, Gaussian smearing of 0.15 eV extrapolated to zero, and a dipole correction. Spin is collinear, with a free moment. Each site and saddle is converged to 0.03 eV/Å on DFT's own forces, and each saddle's DFT curvature along its path is negative or nearly zero, unless a doubt says otherwise. Forces had an SCF tolerance of 1e-6 eV an atom, which is looser than the default. Each energy had the default, and the program's search for lower electronic states.", "rev-vdW-DF2": "Converged in the same way in the same cell, with a cutoff of 510 eV. Its points began at r²SCAN+rVV10's, and it had no search of its own for other sites or paths.", "RPBE": "Converged in the same way in the same cell, with a cutoff of 510 eV. Its points began at r²SCAN+rVV10's, and it had no search of its own for other sites or paths.", "search": "The learned potential PET-MAD-S v1.6.0, corrected to this case's 12 r²SCAN+rVV10 points, proposed the structures. From 6 unlike places it found 1 site and traced 1 path between sites. Exchange with the surface's atoms isn't covered. Every energy here is DFT's, but which sites a saddle joins, and the stability of each point in other directions, rest on that corrected potential.", "left_out": "The energies have no zero-point or thermal part, and no spin–orbit coupling. The cell is neutral, and the surface has no defects but those named."}, "known_errors": ["Against 87 measured barriers on flat faces, mostly of metals, r²SCAN+rVV10's median error is 26% (0.08 eV), more often too high than too low, which misses our mark of 20%. Between cases that share an adatom or a substrate and differ by over 0.1 eV, it has the right order in 169 of 186 pairs, with a mean error of 47% of the mean difference. The measurements have errors too, and those of different laboratories sometimes differ severalfold. Only 9 of them aren't on metals (Ge(001), Si(001), TiO2(110), graphene), and there the median error is 31% (0.09 eV), or 26% in PBEsol.", "Against 26 measured adsorption energies of metal atoms, nearly all on metals, r²SCAN+rVV10's median error is 26% (0.53 eV; always guessing the measured median gives 15%), and it binds too strongly in 21. That misses our mark of 10%.", "A harder search from other starts, begun on another potential, was made for 19 random cases of this sort (4 slower ones, on the less symmetric faces above all, had not ended, and may do worse). It changed 1 of 18 barriers by over 0.03 eV (+0.12 eV), and 3 more had a value in only one of the searches. Rearranged structures are only met by chance, and it met one over 0.1 eV below the usual search's lowest in 4 of those cases. In one its lowest site was 0.1 eV (3%) lower.", "Thicker or wider slabs of this sort weren't tried with an adatom."], "meanings": "An adsorption energy is from the clean slab and the free atom, and is negative where the atom binds. A barrier for hopping is the highest saddle on the lowest route that was found from the adatom's lowest site to a copy of it, less that site's energy. A structure counts as rearranged, and not as a site, if an atom of the slab has left its place, or if the adatom lies over 2 Å below where it would touch the slab from above (by covalent radii).", "doubts": ["Some of these results are doubtful; see the notes after them."], "energies_eV": {"barrier for hopping, in the easiest direction": {"r²SCAN+rVV10": 0.503, "rev-vdW-DF2": 0.361, "RPBE": 0.335}, "adsorption energy": {"r²SCAN+rVV10": -1.263, "rev-vdW-DF2": -0.915, "RPBE": -0.602}}, "agreement_between_methods": ["The barrier for hopping spans 0.168 eV among these 3 methods, or 42% of their mean size.", "The adsorption energy spans 0.661 eV among these 3 methods, or 71% of their mean size.", "They agree on the sign of each energy that more than one of them gives."], "rates_per_second": {"about": "At 25, 100, 250 and 400 °C, for crossing one copy of that saddle from the site that its barrier counts from, by transition-state theory with no tunnelling or recrossing. Every method takes r²SCAN+rVV10's prefactors, which treat the adatom alone, on a held slab, as a quantum harmonic oscillator. The prefactors haven't been checked against measurements, and an error of 0.1 eV in a barrier changes a rate 49-fold at 25 °C and 5.6-fold at 400 °C.", "hopping, in the easiest direction": {"prefactor": "9.1e12, 9.0e12, 8.8e12, 8.7e12 (from vibrations of 4.0, 4.0 and 6.8 THz at the site, and 3.1 and 4.2 THz across the saddle)", "r²SCAN+rVV10": "2.9e4, 1.4e6, 1.3e8, 1.5e9", "rev-vdW-DF2": "7.2e6, 1.2e8, 2.9e9, 1.7e10", "RPBE": "2.0e7, 2.7e8, 5.2e9, 2.7e10", "fastest_over_slowest": "6.9e2, 1.9e2, 42, 18"}}, "routes_in_r²SCAN+rVV10": {"barrier for hopping, in the easiest direction": "Routes of this height span the whole plane. On the corrected potential one of them has 1 move, of 3.2 Å, and advances by (-3.2, 0.0) Å."}, "sites_and_saddles_in_r²SCAN+rVV10": {"lowest site": {"nearest_neighbours_A": "1 N at 2.18, 2 Zr at 3.20, 2 Zr at 3.21", "height_over_the_clean_slab's_outermost_atom_A": 2.13, "most_displaced_atom_of_the_slab": "Zr, by 0.07 Å", "adatom's_Bader_charge_e": 0.36, "adatom's_Hirshfeld_moment_muB": 0.0, "change_in_the_work_function_eV": 1.0, "atoms_around_the_adatom_A": "Mg 0.00 0.00 0.00; N 0.00 0.00 -2.18; Zr 1.64 -1.64 -2.21; Zr -1.64 -1.63 -2.21; Zr 1.64 1.64 -2.21; Zr -1.64 1.64 -2.21; N 0.00 -3.26 -2.18; N 3.26 0.00 -2.18; N -3.26 0.00 -2.18; N 0.00 3.27 -2.18"}, "saddle of the hop": {"energy_over_the_lowest_site_eV": 0.503, "nearest_neighbours_A": "2 N at 3.15, 2 Zr at 3.19", "height_over_the_clean_slab's_outermost_atom_A": 2.65, "most_displaced_atom_of_the_slab": "Zr, by 0.07 Å", "adatom's_Bader_charge_e": 0.01, "adatom's_Hirshfeld_moment_muB": 0.14, "cell's_moment_muB": 0.84, "change_in_the_work_function_eV": 0.65, "adatom's_rough_share_of_the_motion_along_the_path": 0.99, "atoms_around_the_adatom_A": "Mg 0.00 0.00 0.00; N 0.00 1.64 -2.69; N 0.00 -1.64 -2.69; Zr 1.64 0.00 -2.73; Zr -1.64 0.00 -2.73; N 3.25 1.62 -2.67; N -3.25 1.62 -2.67; N 3.25 -1.62 -2.67; N -3.25 -1.62 -2.67"}}, "clean_surface": {"work_function_eV": {"r²SCAN+rVV10": 2.27, "rev-vdW-DF2": 2.72, "RPBE": 2.16}, "top_layer's_d_band_centre_from_the_Fermi_level_eV": {"r²SCAN+rVV10": {"Zr": 1.39}}}, "free_atom": {"moment_muB": {"r²SCAN+rVV10": 0.0, "rev-vdW-DF2": 0.0, "RPBE": 0.0}}, "notes_on_the_results": {"doubts": ["For the lowest site, saddle of the hop and clean slab, the program warned in r²SCAN+rVV10 that some electron density remains in the middle of the vacuum.", "For the lowest site, saddle of the hop and clean slab, the program warned in rev-vdW-DF2 that some electron density remains in the middle of the vacuum.", "For the lowest site, saddle of the hop and clean slab, the program warned in RPBE that some electron density remains in the middle of the vacuum."]}, "run_times": ["r²SCAN+rVV10 relaxation of a clean slab (72 atoms): 314 s on 16 vCPUs (AMD EPYC).", "search for sites and paths on the learned potential PET-MAD-S v1.6.0 (73 atoms): 57 s on 8 vCPUs (AMD EPYC).", "r²SCAN+rVV10 single points that steer the search in the DFT code, 2 runs (73 atoms): 15 to 21 s each on one H100.", "search for sites and paths on the learned potential PET-MAD-S v1.6.0, corrected to the DFT points so far, 2 runs (73 atoms): 157 to 203 s each on 8 vCPUs (AMD EPYC).", "r²SCAN+rVV10 points that settle a minimum, and its search for lower states, in the DFT code (73 atoms): 76 s on one H100.", "r²SCAN+rVV10 points that settle a saddle, and its search for lower states, in the DFT code (73 atoms): 99 s on one H100.", "r²SCAN+rVV10 single point of a clean slab, with the search for lower states, in the DFT code (72 atoms): 300 s on 16 vCPUs (AMD EPYC).", "r²SCAN+rVV10 states of a free atom in the DFT code (1 atoms): 47 s on 8 vCPUs (AMD EPYC).", "r²SCAN+rVV10 single points for the adatom's vibrations in the DFT code, 2 runs (73 atoms): 34 s each on one H100.", "rev-vdW-DF2 relaxation of a clean slab, 2 runs (72 atoms): 18 to 188 s each on 16 vCPUs (AMD EPYC).", "rev-vdW-DF2 single point of a clean slab, with the search for lower states, in the DFT code (72 atoms): 168 s on 16 vCPUs (AMD EPYC).", "rev-vdW-DF2 states of a free atom in the DFT code (1 atoms): 17 s on 8 vCPUs (AMD EPYC).", "rev-vdW-DF2 points that settle a minimum, and its search for lower states, in the DFT code (73 atoms): 38 s on one H100.", "rev-vdW-DF2 points that settle a saddle, and its search for lower states, in the DFT code (73 atoms): 41 s on one H100.", "RPBE relaxation of a clean slab, 2 runs (72 atoms): 15 to 161 s each on 16 vCPUs (AMD EPYC).", "RPBE single point of a clean slab, with the search for lower states, in the DFT code (72 atoms): 232 s on 16 vCPUs (AMD EPYC).", "RPBE states of a free atom in the DFT code (1 atoms): 10 s on 8 vCPUs (AMD EPYC).", "RPBE points that settle a minimum, and its search for lower states, in the DFT code (73 atoms): 34 s on one H100.", "RPBE points that settle a saddle, and its search for lower states, in the DFT code (73 atoms): 70 s on one H100."]}